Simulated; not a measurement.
{"formula": "BaAg2MnV2O8", "space_group": "P-3", "property": "magnetic ordering temperature, exchange couplings and magnons", "method": {"name": "r²SCAN+U (U = 1.7 eV on Mn and 1 eV on V) fit to collinear orders' energies, with a classical Monte Carlo", "program": "The DFT code and UppASD 6.0.2", "known_error": "On oxides and fluorides with a U it was mostly too low, and came within a quarter of the measured ordering temperature for 7 of 9 in our first test but only 1 of 11 in a second, where it gave 0.1 to 2 times the measured one, and it was far too high for a ferromagnetic iodide."}, "notes": ["These values belong to the calculated collinear order, which may well not be the real one, and another order would have others.", "The couplings are from the energies of collinear orders, with the relaxed crystal held. 6 runs were made, in cells of up to 28 atoms. The k-meshes have 24 to 32 points.", "They are fitted to E = −Σ J e·e over pairs of unit vectors, so a positive J favours parallel spins. There are 3 couplings, out to 9.2 Å, which take in those of longer bonds. They have as many terms as there are energies, so nothing tests the fit.", "The model leaves out anisotropy, which can hold a collinear order against a small gain.", "The Curie–Weiss temperature is much rougher than an ordering temperature, and can have the wrong sign where couplings compete.", "A coupling's neighbours are the number of such pairs that an atom of its first site has, on average.", "With the same couplings, quantum spins S would have mean-field and Curie–Weiss temperatures (S + 1)/S times as large as these classical ones.", "With a U the couplings and magnons may still be too strong. Classical spins order too low, which can hide that in the temperature.", "The remaining notes are on the crystal's structure and ground state.", "In our tests on oxides, the gap in r²SCAN with a U missed measured ones by 0.5 eV on average, and was about as often too wide as too narrow.", "r²SCAN+U can choose the wrong magnetic order, or give one to a crystal that really has none."], "caution": "Some of these results are doubtful; see the notes after them.", "structure": {"cell": {"a": 5.556, "c": 7.291}, "sites": [["Ag", "2d", "1/3", "2/3", 0.318], ["Ba", "1a", 0, 0, 0], ["Mn", "1b", 0, 0, 0.5], ["V", "2d", "1/3", "2/3", 0.7547], ["O", "2d", "1/3", "2/3", 0.9846], ["O", "6g", 0.0865, 0.3365, 0.6822]], "relaxed_in": "r²SCAN+U (U = 1.7 eV on Mn and 1 eV on V)", "starting_structure": "a measured one from the Crystallography Open Database"}, "values": {"curie_temperature_K": null, "mean_field_temperature_K": 8.6, "curie_weiss_temperature_K": 8.5, "model_keeps_the_order": false, "magnon_bandwidth_meV": null, "mean_spins_with_what_they_induce_μB": {"Mn": 5.0}, "chief_couplings": [{"pair": "Mn–Mn", "distance_Å": 5.56, "neighbours": 6, "J_meV": 0.37}, {"pair": "Mn–Mn", "distance_Å": 7.29, "neighbours": 2, "J_meV": -0.01}, {"pair": "Mn–Mn", "distance_Å": 9.17, "neighbours": 6, "J_meV": 0.0}]}, "ground_state": {"method": "r²SCAN+U", "program": "dft", "energy_above_hull_meV_per_atom": 8, "magnetic_order": "ferromagnetic", "kind_of_order_is_decided_in_this_method": false}, "notes_on_the_results": {"notes": ["All of one atom's couplings add up to: Mn +2.21 meV.", "Cooled in UppASD, the model ends in another collinear order, 0.01 meV per spin below this order. That gain is 0.8% of the cooled state's energy. In that state the Mn–Mn pairs at 7.29 Å that are parallel in this order have a mean cosine of −1.00, and the Mn–Mn pairs at 9.17 Å that are parallel in this order have a mean cosine of −1.00.", "In a classical Monte Carlo (UppASD) the cooled state orders at 4.5 K, against 8.6 K in mean field. Since that state isn't the collinear order that was calculated, only the mean-field figure, which is nearly the same for both, is given as a value. Its layers or chains are hardly coupled, or their couplings cancel, and a lone layer or chain of such spins never quite orders. So the Monte Carlo's figure is only an estimate: the temperature at which the order spreads across the finite sample that was simulated, or across one of its layers. Whether and where the real crystal orders would depend on its anisotropy and on quantum fluctuations, which are left out.", "The remaining notes are on the crystal's structure and ground state.", "The magnetic order is undecided, since the lowest states are too close to rank with confidence.", "The gap depends on the order: in r²SCAN+U and on the same k-points, another state, with opposed spins and no net moment, has a gap that is 0.06 eV wider."]}, "run_times": {"this_property": ["r²SCAN+U single point, 6 runs (28 atoms, spin-polarised): from 9 s (32 k-points) to 22 s (24 k-points) on 16 vCPUs (AMD EPYC), summing to 96 s.", "UppASD, classical Heisenberg Monte Carlo temperature scan with the model's ground state (1 spin and 7 couplings per cell, supercells of some thousands of spins): 57 s on 16 vCPUs (AMD EPYC).", "Together these used 41 vCPU-minutes."]}}